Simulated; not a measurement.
{"formula": "Ge3N4", "space_group": "P6_3/m", "property": "quasiparticle band gap", "method": {"name": "G₀W₀ from r²SCAN, without phonons or spin–orbit coupling, but for the values that name the coupling", "program": "dft", "known_error": "In our tests on 44 semiconductors without heavy atoms, none an oxide, G₀W₀ from r²SCAN missed the measured band gap by 0.15 eV on average, and was more often too wide."}, "notes": ["For the gap with spin–orbit coupling, each band edge is moved as the coupling moves it in r²SCAN.", "Excitons absorb light below this gap: by some tens of meV in a covalent semiconductor, by up to several tenths of an eV in an oxide, and by 1 to 4 eV where molecular ions or separate groups, such as NO₂⁻ or VO₄³⁻, hold them.", "The DFT code gives the quasiparticle levels, and our own scripts extrapolate them in plane waves and k-points and interpolate them onto a denser mesh of k-points."], "caution": "Some of these results are doubtful; see the notes after them.", "structure": {"cell": {"a": 8.043, "c": 3.08}, "sites": [["Ge", "6h", 0.1713, 0.4063, 0.25], ["N", "2c", "1/3", "2/3", 0.25], ["N", "6h", 0.3306, 0.3028, 0.25]], "relaxed_in": "r²SCAN", "starting_structure": "a calculated one from the Materials Project"}, "values": {"band_gap_eV": 4.02, "gap_type": "direct, or nearly so", "valence_top_at": "Γ", "conduction_bottom_at": "Γ", "least_direct_gap_eV": 4.02, "numerical_error_eV": 0.05, "quasiparticle_weight_at_valence_top": 0.78, "quasiparticle_weight_at_conduction_bottom": 0.82, "gap_between_the_same_states_in_r²SCAN_eV": 2.67, "gap_between_the_same_states_with_bare_exchange_eV": 11.3, "band_gap_with_spin_orbit_eV": 4.02, "least_direct_gap_with_spin_orbit_eV": 4.02}, "ground_state": {"method": "r²SCAN", "program": "dft", "energy_above_hull_meV_per_atom": 0, "band_gap_eV": 2.67, "magnetic_order": "none"}, "notes_on_the_results": {"notes": ["Other k-points, in another valley or along a flat band, lie so near an edge in energy that whether the gap is direct is too close to tell.", "On 54 k-points, with the screening and the empty bands cut off at 100 eV, G₀W₀'s gap is an unconverged 3.96 eV. Extrapolating the mesh, from 20 and 54 points, changes that by 0.00 eV. Extrapolating the basis, by runs with harder PAW files and cutoffs of up to 260 eV on a coarser mesh, and by a remainder that is fitted to higher cutoffs in small cells, changes it by +0.06 eV. The numerical error is about ±0.05 eV, mostly from the basis.", "Spin–orbit coupling changes r²SCAN's gap by under 0.02 eV."]}, "run_times": {"this_property": ["G₀W₀@r²SCAN quasiparticle energies with their ground state, 5 runs (14 atoms): from 14 s (3 k-points, 454 bands, 100 eV screening cutoff) to 8.2 min (3 k-points, 1,705 bands, 260 eV screening cutoff) on 4 vCPUs, summing to 14 min.", "G₀W₀@r²SCAN quasiparticle energies with their ground state (14 atoms, 54 k-points, 454 bands, 100 eV screening cutoff): 2.4 min on 16 vCPUs (AMD EPYC).", "r²SCAN single point with band energies (14 atoms, 72 k-points, bands at 14 k-points): 10 s on 4 vCPUs (Intel Xeon).", "r²SCAN+SOC single point with band energies (14 atoms, 72 k-points, with a search for the band edges): 46 s on 16 vCPUs (AMD EPYC).", "Together these used 1.8 vCPU-hours."]}}